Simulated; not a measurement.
{"formula": "K2PuF6", "space_group": "Immm", "property": "relaxed structure and formation energy", "method": {"name": "r²SCAN", "program": "dft", "known_error": "On compounds of Pa to Cm in our tests, with or without rVV10, it missed over 50 measured formation enthalpies by 0.07 to 0.08 eV per atom and 147 volumes by 2.2% on average."}, "notes": ["A learned potential took the relaxation's first steps, and DFT finished it. No distortion of lower symmetry was looked for, except any that an order of spins or orbitals brings, so the crystal may be unstable against one.", "The values with spin–orbit coupling rest on a further run, with no atom moved and the spins started along c. All the others leave it out. With Pa to Cm we haven't tested the coupling's effect on the formation energy against measurement, and it can differ much between functionals and between programs.", "The hull is built from a list of measured and predicted phases of these elements, in the same method. Most of those were relaxed by a learned potential and then loosely by DFT, which in a few left the potential's cell as it was.", "In our tests the cohesive energies of Th to Cm missed by up to 1 eV per atom.", "The density takes Pu's mass number as 244.", "A label such as F1 counts that element's sites, in the structure's order.", "The formation energy is relative to bcc K, distorted δ-Pu (not its usual form, antiferromagnetic in r²SCAN, unlike the real metal) and F₂ molecules.", "A partly filled 5f shell has several states in r²SCAN, and a calculation can end in one that is up to 0.1 eV per atom above the lowest, with another gap and another ranking of the magnetic orders.", "The moments on plutonium are the spins alone, without the orbital moment, which opposes the spin and is usually as large or larger. The real moments on plutonium, and their order, may be quite different, or they may vanish.", "Plutonium has no stable isotope, so this crystal is radioactive.", "With spin–orbit coupling a gap in r²SCAN is usually too narrow, so it needn't be nearer the real one than the gap without.", "r²SCAN can choose the wrong magnetic order, or give one to a crystal that really has none."], "caution": "Some of these results are doubtful; see the notes after them.", "structure": {"cell": {"a": 4.043, "b": 6.151, "c": 12.175}, "sites": [["K", "4i", 0, 0, 0.3326], ["Pu", "2a", 0, 0, 0], ["F", "4h", 0, 0.3014, 0.5], ["F", "8l", 0, 0.2255, 0.14]], "relaxed_in": "r²SCAN", "before_relaxation": {"source": "a calculated one, made by putting other elements into a structure from the Materials Project or the Crystallography Open Database and relaxing it with the learned potential PET-OMat", "space_group": "Immm", "cell": {"a": 4.116, "b": 6.18, "c": 12.484}, "sites": [["K", "4i", 0, 0, 0.333], ["Pu", "2a", 0, 0, 0], ["F", "4h", 0, 0.3025, 0.5], ["F", "8l", 0, 0.2202, 0.1384]]}}, "values": {"formation_energy_eV_per_atom": -3.601, "energy_above_hull_meV_per_atom": 0, "cohesive_energy_eV_per_atom": 4.74, "band_gap_eV": 1.42, "gap_is_direct": false, "least_direct_gap_eV": 1.51, "density_g_per_cm3": 4.79, "volume_Å3_per_atom": 16.82, "magnetic_order": "ferromagnetic", "kind_of_order_is_decided_in_this_method": false, "net_moment_μB_per_formula_unit": 4.0, "formation_energy_with_spin_orbit_eV_per_atom": -3.613, "band_gap_with_spin_orbit_eV": 1.29, "dimensions_of_bonding": 3, "is_polar": false, "nearest_neighbours_Å": {"Pu–F": 2.2, "K–F": 2.65}, "neighbours": {"K": "8 F (4 at 2.65, 2 at 2.73 and 2 at 2.75 Å) [distorted KF₈ cube]", "Pu": "8 F (4 at 2.20 and 4 at 2.36 Å) [PuF₈ cube]", "F1": "2 Pu at 2.36 Å (118° apart) and 2 K at 2.75 Å", "F2": "1 Pu at 2.20 Å and 3 K (2 at 2.65 and 1 at 2.73 Å)"}, "lowest_mixture_of_other_formulas": [{"formula": "K3PuF7", "space_group": "Cm", "share_of_atoms": 0.556, "formation_energy_eV_per_atom": -3.467, "structure_is_from": "OQMD"}, {"formula": "K7Pu6F31", "space_group": "R3", "share_of_atoms": 0.444, "formation_energy_eV_per_atom": -3.724, "structure_is_by_analogy": true}], "energy_above_that_mixture_meV_per_atom": -20}, "notes_on_the_results": {"notes": ["The lowest orders that were compared lie within 1 meV per magnetic atom of each other, so in this method the crystal would order only below about 10 K, if at all, unless other pairs of spins couple more strongly.", "Through its 8 F, Pu shares edges with 2 Pu. That count leaves out K.", "The relaxed crystal is itself among the listed phases, one built by analogy with a form of K₂UF₆.", "The magnetic order is undecided, since the lowest states are too close to rank with confidence.", "The band gap is indirect, from Γ to the zone-boundary point k = (0.5, 0, 0.5). Both edges of the gap belong to the majority spin. The least direct gap within one spin lies at the zone-boundary point k = (0.5, 0, 0.5). r²SCAN puts the filled 5f levels of plutonium too high and the empty ones too low, so the real gap may be much wider than r²SCAN's, as it was by 1.5 to 2 eV in our tests of three dioxides. Here k is in the reciprocal axes of the conventional cell.", "A run with spin–orbit coupling can settle in several states, so it was started both afresh and from the saved density of a run without the coupling. The start from the density gives the values with the coupling, since it ended 52 meV per Pu atom below the fresh start, which had a gap of 1.38 eV. These starts can't rule out a still lower state. Each run that read the density was on the DFT code, and its time includes a repeat of the run that saved it."]}, "run_times": {"relaxation_and_ground_state": ["r²SCAN single point, 12 runs (spin-polarised): from 15 s (9 atoms, 72 k-points, light settings) to 58 s (9 atoms, 243 k-points) on 4 vCPUs, summing to 5.4 min.", "r²SCAN single point, 4 runs (36 atoms, spin-polarised): from 19 s (24 k-points, light settings) to 43 s (60 k-points) on 16 vCPUs (AMD EPYC), summing to 1.8 min.", "r²SCAN relaxation (9 atoms, 72 k-points, spin-polarised, 6 steps): 67 s on 4 vCPUs (AMD EPYC).", "r²SCAN single point with band energies (9 atoms, 240 k-points, bands at 79 k-points, spin-polarised): 15 s on 16 vCPUs (AMD EPYC).", "r²SCAN single point with band energies, 2 runs (9 atoms, spin-polarised): 21 s (48 k-points, bands at 14 k-points) and 48 s (240 k-points, bands at 31 k-points) on 4 vCPUs (AMD EPYC).", "r²SCAN+SOC single point with band energies, 3 runs (9 atoms, 48 k-points): from 72 s (bands at 14 k-points) to 3.2 min (with a search for the band edges over many further k-points) on 4 vCPUs, summing to 5.7 min.", "Together these used 86 vCPU-minutes."]}}